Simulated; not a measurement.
{"reaction": "TaCl4(OMe) → TaCl4 + OMe", "what": "Loss of OMe from tetrachloro(methoxo)tantalum as a radical, in the gas", "ligands": {"OMe": "methoxo"}, "about": "Each species is calculated as one uncharged molecule in vacuum, in its lowest form found, whatever its form in a real solid, liquid or vapour. Molecules are chosen to fill series, and some have never been made.", "series": ["Loss of X from TaCl4X as a radical, in the gas", "Loss of OMe from Ta(OMe)Z4 as a radical, in the gas"], "method": {"program": "The DFT code, in Gaussian basis sets, with all electrons and scalar relativity (X2C).", "structures": "Shapes, conformers and spins were searched with the learned potential OrbMol-v2. The lowest few of each spin were then relaxed in PBE0-D3(BJ), which also gave the harmonic vibrations. That used x2c-TZVPPall on C and H, and the energies' basis on other atoms.", "energies": "Single points on those structures, each with a search for lower electronic states, in x2c-TZVPPall (quadruple zeta from K on) with added diffuse functions, and with no counterpoise correction. Open shells are unrestricted, and so is a singlet where that lowers it. Each species has the spin that is lowest in ωB97M-V, which is the main method. ωB97M(2) is a double hybrid. Its second-order term can fail badly for a partly filled d shell, above all in the first row.", "CCSD(T)": "On restricted Hartree–Fock orbitals, in x2c-TZVPPall, plus MP2's change on going to x2c-QZVPPall with added diffuse functions. Hf to Hg instead have cc-pwCVTZ-PP and cc-pwCVQZ-PP, with core potentials. The valence is correlated, with any shells just under it, and the rest is frozen. It isn't extrapolated to a complete basis.", "thermal_terms": "An ideal gas at 1 bar, of rigid rotors with PBE0-D3(BJ)'s unscaled harmonic vibrations. The entropy of modes under about 100 cm⁻¹ is damped by Grimme's formula. Only one conformer counts, so entropies and free energies of floppy molecules are rough. All the methods share these terms, and the spin–orbit shift.", "charges_and_bond_orders": "Intrinsic charges and spin populations come from the DFT code's own form of intrinsic atomic orbitals, and bond orders are Wiberg–Mayer indices in similar orbitals.", "spin_orbit_coupling": "Its shift is that of self-consistent two-component PBE0, in a triple-zeta basis with spin–orbit core potentials on heavy atoms. A light degenerate radical has its first-order lowering instead, and a free F, Cl or Br atom has its hydride's shift plus that lowering (an atom's from the DFT code's built-in PBE atom)."}, "check_against_measurements": "This reaction counts as unchecked, as the check had too few cases like it. On 30 measured transition metals' bond enthalpies (nearly all to F, Cl or methyl, and none of them to Zr or Hf), ωB97M-V is off by a mean of 18 kJ/mol (4.8%), and passes the marks that were set beforehand.", "check_of_the_search": "Of 139 random reactions that were searched again, with 2.5 times the effort and other random starts, 0 of 263 species and 2 of 32 saddles came out over 4 kJ/mol lower. The largest fall in a barrier was 41 kJ/mol (13%). The reaction enthalpies moved by a mean of 0.1 kJ/mol (0.04%). That leaves out 1 whose repeat hadn't ended.", "doubts": ["Some of these results are doubtful; see the notes after them."], "products_less_reactants": {"enthalpy_at_298_K_kJ_per_mol": {"ωB97M-V": 373.4, "PBE0-D3(BJ)": 371.1, "r²SCAN-D4": 379.1, "ωB97M(2)": 396.1, "CCSD(T)": 400.6}, "agreement": "The 5 values agree on its sign. They span 29 kJ/mol, or 8% of ωB97M-V's.", "its_parts_kJ_per_mol": {"ωB97M-V electronic energy": 391.1, "spin–orbit shift": -3.7, "PBE0-D3(BJ) zero-point energy": -16.4, "heating to 298 K": 2.3}, "PBE0-D3(BJ)_entropy_at_298_K_J_per_mol_K": 170, "ωB97M-V_Gibbs_energy_at_1_bar_kJ_per_mol": {"298 K": 323, "500 K": 287, "700 K": 252}, "D3(BJ)_dispersion's_part_of_PBE0's_value_kJ_per_mol": 11.4}, "the_broken_bond_in_PBE0-D3(BJ)": {"ligand": "OMe", "distances_Å": {"Ta–O": 1.842}, "bond_order": 1.13, "relaxed_force_constant_N_per_m": 469, "ligand's_intrinsic_charge_e": -0.18, "ligand's_Bader_charge_e": -0.47, "electronic_energy_to_part_the_unrelaxed_fragments_kJ_per_mol": 477, "their_relaxation_afterwards_kJ_per_mol": {"the rest": -83, "the ligand": -5}}, "ceilings_on_the_rate": {"method": "A rough ceiling, as no path was searched: the equilibrium constant, times the rate at which the two products would rejoin if every collision of hard spheres 5 Å across did so, and at most kT/h. A barrier to rejoining, a change of spin or the need to line up makes the real rate lower, perhaps by powers of ten. It's the forward rate alone, in the high-pressure limit, so a small molecule at a reactor's pressure can be far slower, and a surface far faster. The rates aren't checked against measurements, and an error of 10 kJ/mol changes one 8-fold at 300 °C. The methods share their entropies, whose error can be tenfold too, and isn't in the spread.", "200 °C": {"log10_of_the_rate_per_s": {"ωB97M-V": -22.4, "PBE0-D3(BJ)": -22.1, "r²SCAN-D4": -23.0, "ωB97M(2)": -24.9, "CCSD(T)": -25.4}, "spread_across_methods_in_powers_of_ten": 3.3, "in_ωB97M-V": {"set_by": "the products' parting", "ΔH_kJ_per_mol": 372, "log10_of_the_prefactor_of_exp(−ΔH/RT)_per_s": 18.7}}, "300 °C": {"log10_of_the_rate_per_s": {"ωB97M-V": -15.2, "PBE0-D3(BJ)": -15.0, "r²SCAN-D4": -15.7, "ωB97M(2)": -17.3, "CCSD(T)": -17.7}, "spread_across_methods_in_powers_of_ten": 2.7, "in_ωB97M-V": {"set_by": "the products' parting", "ΔH_kJ_per_mol": 371, "log10_of_the_prefactor_of_exp(−ΔH/RT)_per_s": 18.6}}, "400 °C": {"log10_of_the_rate_per_s": {"ωB97M-V": -10.2, "PBE0-D3(BJ)": -10.0, "r²SCAN-D4": -10.6, "ωB97M(2)": -11.9, "CCSD(T)": -12.3}, "spread_across_methods_in_powers_of_ten": 2.3, "in_ωB97M-V": {"set_by": "the products' parting", "ΔH_kJ_per_mol": 370, "log10_of_the_prefactor_of_exp(−ΔH/RT)_per_s": 18.6}}}, "species": [{"species": "TaCl4(OMe)", "name": "tetrachloro(methoxo)tantalum", "formula": "CH3Cl4OTa", "spin": "singlet", "starts_relaxed": {"by the learned potential": 24, "by DFT, until clearly higher": 2}, "in_PBE0-D3(BJ)": {"bonds_to_the_centre": [{"ligand": "Cl", "count": 1, "distances_Å": {"Ta–Cl": 2.305}, "bond_order": 0.96, "relaxed_force_constant_N_per_m": 214, "ligand's_intrinsic_charge_e": -0.31}, {"ligand": "Cl", "count": 2, "distances_Å": {"Ta–Cl": 2.277}, "bond_order": 1.02, "relaxed_force_constant_N_per_m": 230, "ligand's_intrinsic_charge_e": -0.28}, {"ligand": "Cl", "count": 1, "distances_Å": {"Ta–Cl": 2.334}, "bond_order": 0.89, "relaxed_force_constant_N_per_m": 219, "ligand's_intrinsic_charge_e": -0.37}, {"ligand": "OMe", "count": 1, "distances_Å": {"Ta–O": 1.842}, "bond_order": 1.13, "relaxed_force_constant_N_per_m": 469, "ligand's_intrinsic_charge_e": -0.18}], "angles_degrees": {"Cl–Ta–Cl": [87, 91, 117, 121, 122], "Cl–Ta–O": [86, 92, 93, 173]}, "centre's_charge_e": {"intrinsic": 1.41, "Bader": 2.69}, "dipole_moment_D": 3.96, "highest_filled_level_eV": -8.66, "orbital_gap_eV": 6.05, "zero_point_energy_kJ_per_mol": 124.4, "entropy_at_298_K_J_per_mol_K": 446, "strongest_harmonic_infrared_bands_[cm⁻¹,km/mol]": [[344, 50], [386, 61], [401, 161], [544, 68], [1209, 421]], "atoms_Å": "Ta 0.000 0.000 0.000; Cl -1.025 1.574 -1.336; Cl -1.195 -1.416 1.324; Cl 0.026 1.619 1.681; Cl 2.266 -0.196 0.077; C -0.477 -1.554 -2.733; O -0.137 -1.122 -1.454; H -0.958 -0.732 -3.270; H -1.165 -2.398 -2.661; H 0.424 -1.863 -3.265"}}, {"species": "TaCl4", "name": "tantalum tetrachloride", "formula": "Cl4Ta", "spin": "doublet", "⟨S²⟩_in_ωB97M-V": 0.752, "starts_relaxed": {"by the learned potential": 16, "by DFT, until clearly higher": 5}, "in_PBE0-D3(BJ)": {"bonds_to_the_centre": [{"ligand": "Cl", "count": 4, "distances_Å": {"Ta–Cl": 2.266}, "bond_order": 1.06, "relaxed_force_constant_N_per_m": 278, "ligand's_intrinsic_charge_e": -0.29}], "angles_degrees": {"Cl–Ta–Cl": [103, 124]}, "centre's_charge_e": {"intrinsic": 1.15, "Bader": 2.23}, "centre's_intrinsic_spin_population": 0.91, "dipole_moment_D": 0.0, "highest_filled_level_eV": -5.84, "orbital_gap_eV": 2.72, "zero_point_energy_kJ_per_mol": 12.6, "entropy_at_298_K_J_per_mol_K": 382, "strongest_harmonic_infrared_bands_[cm⁻¹,km/mol]": [[107, 7], [392, 58], [406, 204]], "atoms_Å": "Ta 0.000 0.000 0.000; Cl 0.661 -1.938 -0.971; Cl 1.082 1.975 -0.246; Cl 0.254 -0.437 2.209; Cl -1.998 0.399 -0.992"}}, {"species": "OMe", "name": "methoxyl radical", "formula": "CH3O", "smiles": "C[O]", "spin": "doublet", "⟨S²⟩_in_ωB97M-V": 0.754}], "notes_on_the_results": {"doubts": ["ωB97M-V's reaction energy is 27 kJ/mol below CCSD(T)'s 418 (both electronic), so the main value is unsure."]}, "run_times": ["search over shapes, conformers and spins, with the learned potential OrbMol-v2, 3 runs (5 to 10 atoms): 16 to 55 s each on 4 vCPUs (AMD EPYC, Intel Xeon).", "PBE0-D3(BJ) relaxations and vibrations, in the DFT code (10 atoms): 390 s on 8 vCPUs (AMD EPYC).", "single points in four functionals, with PBE0's charges and bond orders, in the DFT code (10 atoms): 116 s on 8 vCPUs (AMD EPYC).", "PBE0-D3(BJ) relaxations and vibrations, in the DFT code, 2 runs (5 atoms): 26 to 1,761 s each on 4 vCPUs (AMD EPYC).", "single points in four functionals, with PBE0's charges and bond orders, in the DFT code, 2 runs (5 atoms): 17 to 140 s each on 4 vCPUs (AMD EPYC).", "PBE0 single points without and with spin–orbit coupling, in the DFT code, 3 runs (5 to 10 atoms): 7 to 47 s each on 4 vCPUs (AMD EPYC).", "CCSD(T) in a triple-zeta basis, and MP2 in a quadruple-zeta one, in the DFT code, 2 runs (5 to 10 atoms): 209 to 214 s each on 16 vCPUs (AMD EPYC).", "CCSD(T) in a triple-zeta basis, and MP2 in a quadruple-zeta one, in the DFT code (5 atoms): 16 s on 4 vCPUs (AMD EPYC).", "PBE0-D3(BJ) single points of the two unrelaxed fragments, in the DFT code (5 atoms): 53 s on 4 vCPUs (AMD EPYC)."]}